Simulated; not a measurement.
{"formula": "AgTaS3", "space_group": "Cmcm", "property": "point defect", "of": {"defect": "Sr on Ag's site"}, "method": {"name": "HSE06 supercell at one k-point, with the atoms held where r²SCAN left them after a search in PBEsol, and corrected for its size", "program": "VASP 6.6.1, with our DFT code for the band gap and the permittivities, and pydefect 0.10.1 for the correction", "known_error": "Twenty donors' levels were 0.13 eV from measured ones on average, but the eight deeper than 0.1 eV were 0.3 off and the worst 1.2; those tests had no host whose gap r²SCAN closes."}, "notes": ["Charges from +1 to −1 were calculated, in a supercell of 50 atoms whose images lie 10.3 Å apart. There, at one mean-value k-point, away from Γ, VASP relaxed eleven defect structures with PBEsol, and then, with r²SCAN, the best at each charge that the defect held. A relaxation stops, often at its first step in the second functional, once it is predicted to gain under 4 meV more in the first or 8 meV in the second, and that gain is counted. One that runs out of steps may have up to 50 meV left. The size correction (after Kumagai and Oba) uses a static permittivity of 12 to 20 by axis, from our DFT code's perturbation theory with r²SCAN. That functional gives this crystal next to no gap, so the permittivity is a rough one, from a coarse k-mesh that avoids the points of high symmetry, and with the response to a field in HSE06.", "A shallow level's depth isn't the hybrid's own, since the model takes its mass and permittivity from the study in r²SCAN.", "The values leave out spin–orbit coupling.", "The remaining notes are on the crystal's structure and ground state.", "A real form can lie above another if it is made at high pressure or temperature. DFT can also misrank two forms, as r²SCAN puts rutile above anatase, and hcp Co above bcc.", "r²SCAN puts Cu's and Ag's filled d levels too high, so such a compound's gap is typically 0.6 to 1.1 eV too narrow, and can close."], "caution": "Some of these results are doubtful; see the notes after them.", "structure": {"cell": {"a": 3.387, "b": 14.139, "c": 7.781}, "sites": [["Ag", "4a", 0, 0, 0], ["Ta", "4c", 0, 0.2627, 0.25], ["S", "4c", 0, 0.8962, 0.25], ["S", "8f", 0, 0.3266, 0.5707]], "relaxed_in": "r²SCAN", "starting_structure": "a measured one from the Crystallography Open Database"}, "values": {"host_band_gap_eV": 0.39, "stable_charges": [1, 0], "transition_levels": [{"charges": "+1/0", "above_valence_band_eV": 0.36, "below_conduction_band_eV": 0.03, "kind": "shallow donor"}]}, "ground_state": {"method": "r²SCAN", "program": "our DFT code", "energy_above_hull_meV_per_atom": 11, "magnetic_order": "none"}, "notes_on_the_results": {"notes": ["VASP then ran HSE06 on two of the defect's structures and on the perfect cell, with the atoms held. Those are the states that were stable in r²SCAN or might become so, and the hybrid hasn't tested any other charge. The valence-band top is the perfect cell's highest level, moved by r²SCAN's step from its k-point to the true top, and the gap of 0.4 eV is HSE06's by our DFT code.", "As the Fermi level rises through the gap, the defect's charge goes from +1 to 0. (+1/0) is shallow: no deeper state of its electron was found, and a hydrogen-like model with a calculated band mass of 0.47 free-electron masses binds it by roughly 0.027 eV. No negative state was found to be stable in the gap.", "Counting from the valence-band top, the study from r²SCAN's energies, in the same gap, has (+1/0) shallow, about 0.027 eV from the conduction-band bottom by a hydrogen-like model.", "At a charge of +1, it has 4 S at 2.72 to 2.82 Å, where Ag had 2 S at 2.44 Å, and lies 0.7 Å off the site.", "In HSE06 some of the charge is in a band at a charge of 0, so that state is left out.", "At a charge of −1 the extra electrons spread widely from each of the search's usual starting structures that settled in PBEsol, whose conduction band lies too low. So four distorted starting structures were relaxed again at a k-point where that band lies 0.40 eV higher. None gave a settled structure with those electrons localised in the gap. A DX centre isn't ruled out.", "These further numbers aren't settled. A state at a charge of 0 isn't counted, since some of the charge is in a band. If it is counted, then by HSE06's own states, at +1 and 0, (+1/0) lies 0.34 eV inside the conduction band. The energy of so spread an electron depends on the cell. At its one k-point, the perfect crystal's lowest empty level lies 0.53 eV above the conduction-band bottom, and the electron gains up to 0.14 eV by exchange with itself.", "With so narrow a gap in r²SCAN the bands are far from parabolic, so the band mass is rough, and so is a shallow level's depth. Only the nearest neighbours are listed, so longer bonds may be left out.", "In r²SCAN the crystal's bands meet or nearly do, so its step to the valence-band top is rough.", "The remaining notes are on the crystal's structure and ground state.", "The crystal lies 11 meV per atom above another structure of this formula, one from our own calculations in space group P-1."]}, "run_times": {"this_property": ["Our DFT code, r²SCAN single point (10 atoms, 60 k-points): 10 s on 4 vCPUs (Intel Xeon).", "Our DFT code, HSE06 single point with band energies, 2 runs (10 atoms, 80 k-points): 31 s (bands at 1 k-point) and 58 s (bands at 6 k-points) on 16 vCPUs (AMD EPYC).", "Our DFT code, HSE06 single point (10 atoms, 80 k-points): 23 s on 16 vCPUs (AMD EPYC).", "Our DFT code, r²SCAN single point with band energies (10 atoms, 108 k-points, bands at 4 k-points): 14 s on 4 vCPUs (Intel Xeon).", "Our DFT code, r²SCAN DFPT permittivity and Born charges with their ground state, stopped by an error (10 atoms, 60 k-points): 3.4 min on 16 vCPUs (Intel Xeon).", "Our DFT code, HSE06 DFPT permittivity and Born charges with their ground state (10 atoms, 60 k-points): 7.6 min on 32 vCPUs (AMD EPYC).", "Our DFT code, r²SCAN DFPT Γ-point phonons with their ground state (10 atoms, 60 k-points): 8.9 min on 16 vCPUs (Intel Xeon).", "pydefect, finite-size charge corrections, 10 runs: 2 s each on 4 vCPUs, summing to 20 s.", "Its runs, timed or not, include those on the perfect crystal, and the semilocal search for the defect's structures."]}}